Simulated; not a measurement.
{"material": "amorphous Ta₃₄Zr₃₀Y₂₀Sc₁₆ oxide", "nominal_atomic_percent": {"O": 66.56, "Sc": 5.35, "Ta": 11.37, "Y": 6.69, "Zr": 10.03}, "how_its_cells_were_made": "The learned potential PET-MAD-S 1.6 cooled 6 melts of about 100 atoms (starting temperature 4300 to 4500 K) at 95 to 99 K/ps, with its pressure corrected to DFT's, to 45% of their starting temperature, and then to 300 K in a few ps. VASP, in r²SCAN+rVV10 without spin, then relaxed each glass's atoms and volume at 0 K. Springs kept the hot anions from pairing. So fast a quench leaves more disorder than a real glass has, and the composition may really crystallise or unmix.", "cell": "Number 4 of 6. One cell's values scatter about the glass's.", "atoms_in_the_cell": {"O": 68, "Sc": 5, "Ta": 12, "Y": 7, "Zr": 10}, "structure": {"method": "A learned potential's quench, last relaxed in r²SCAN+rVV10 by our DFT code.", "cubic_cell_side_angstrom": 10.898, "positions_angstrom": {"O": [[2.47, 1.57, 3.28], [5.16, 0.42, 3.63], [5.0, 2.89, 2.56], [7.47, 2.32, 1.84], [8.74, 4.93, 3.73], [9.91, 2.99, 5.46], [2.89, 3.39, 5.68], [0.47, 5.48, 4.86], [1.16, 0.9, 9.97], [3.4, 9.35, 5.32], [10.45, 7.55, 0.75], [1.54, 2.5, 1.14], [6.4, 8.12, 1.57], [2.58, 6.85, 10.16], [5.95, 10.71, 10.69], [8.93, 4.2, 0.98], [3.85, 6.76, 1.82], [6.05, 7.74, 4.07], [5.41, 5.3, 4.03], [8.69, 9.57, 10.32], [7.56, 3.94, 9.36], [9.52, 8.93, 6.72], [10.41, 2.65, 2.76], [0.15, 5.04, 2.05], [6.83, 5.44, 1.86], [1.42, 5.53, 7.11], [1.61, 0.62, 6.1], [10.67, 6.85, 8.69], [7.86, 6.82, 6.22], [5.78, 2.71, 5.28], [4.39, 8.54, 9.37], [9.79, 10.31, 3.67], [2.08, 10.02, 3.2], [2.79, 7.86, 7.72], [7.43, 1.22, 7.05], [3.12, 6.74, 4.61], [4.02, 5.64, 6.66], [8.3, 1.33, 9.49], [7.87, 1.61, 4.23], [2.92, 2.36, 8.34], [8.05, 7.78, 8.63], [8.37, 6.56, 10.63], [5.28, 1.92, 8.51], [1.42, 7.57, 2.55], [10.04, 3.31, 9.84], [2.66, 9.67, 0.47], [4.7, 0.46, 6.25], [6.45, 4.81, 6.99], [9.61, 1.68, 0.63], [5.47, 7.9, 6.89], [7.21, 9.96, 5.2], [2.43, 4.51, 3.43], [3.79, 1.35, 0.95], [8.97, 7.83, 2.9], [6.32, 9.96, 8.2], [0.97, 4.78, 10.63], [6.14, 2.3, 10.77], [3.83, 4.72, 9.01], [7.44, 10.67, 2.1], [2.69, 10.47, 8.29], [10.39, 0.61, 7.92], [0.22, 9.26, 9.59], [5.8, 6.46, 9.28], [0.54, 2.95, 7.75], [10.89, 10.48, 1.22], [9.44, 4.93, 7.64], [3.29, 4.35, 0.88], [0.58, 8.44, 5.04]], "Sc": [[8.87, 6.12, 1.66], [7.41, 9.09, 3.29], [9.02, 1.0, 2.59], [4.25, 9.47, 7.32], [7.52, 8.77, 6.87]], "Ta": [[3.97, 6.58, 8.63], [1.52, 1.22, 8.02], [10.82, 3.47, 0.81], [3.16, 3.15, 2.4], [6.51, 0.92, 5.37], [2.39, 5.14, 5.49], [2.22, 8.32, 4.21], [6.5, 0.72, 9.08], [8.03, 2.87, 10.85], [5.57, 6.65, 2.52], [9.64, 7.9, 9.91], [10.33, 4.07, 4.04]], "Y": [[10.19, 6.87, 6.43], [3.99, 2.9, 10.18], [4.62, 3.41, 7.03], [6.43, 8.48, 10.26], [10.48, 10.51, 5.75], [9.19, 2.64, 7.59], [6.84, 3.66, 3.54]], "Zr": [[5.87, 6.36, 5.71], [10.66, 8.84, 2.42], [5.82, 0.98, 1.64], [1.99, 0.35, 1.38], [2.06, 6.05, 1.12], [0.37, 4.75, 8.66], [3.32, 0.41, 4.74], [10.13, 0.17, 10.05], [2.28, 8.93, 9.58], [7.55, 5.71, 8.41]]}}, "density": {"method": "The volume that VASP's r²SCAN+rVV10 gave after the learned potential's quench.", "known_error": "It was 4% from the measured density (root mean square) in 45 oxide glasses and dense films.", "g_per_cm3": 6.44}, "thermal_conductivity": {"method": "Calculated by the harmonic theory of Allen and Feldman, in r²SCAN+rVV10 without spin, by our plane-wave PAW DFT code. That relaxed the cell's atoms again at its volume, to 0.003 eV/Å, and found its force constants by perturbation theory, at 500 eV and Γ. They were interpolated to 4×4×4 wavevectors, with the long-ranged forces of the Born charges. A mode's diffusivity sums its couplings to the others by the heat flux, and we gave that sum's delta function a Gaussian's standard deviation of 1.1 meV, which is four spacings of the lower half of the modes. The modes have Bose–Einstein statistics, and the structure is frozen at every temperature. Anharmonicity, the long free paths of sound waves, any electrons' heat and a film's interfaces are left out.", "known_error": "It usually reads low, and it failed its check on films. For about 55 bulk oxide glasses at room temperature, it gave a median 0.8 of the measured value, and 0.65 to 1.1 for eight in ten. About a quarter of those were measured as diffusivities, which we multiplied by our own heat capacities. For 19 oxide and nitride films the median was 0.8 too, but that range was 0.5 to 1.6, and it predicted the changes between one laboratory's films no better than assuming none. In–Zn and In–Ga–Zn oxides read 0.45 to 0.75, and no oxide of Hf or Zr could be checked. Other temperatures are nearly unchecked, and the cold values can be much lower still, as Si₃N₄'s was at 100 K.", "cautions": ["Some of these results are doubtful; see the notes after them."], "at_300_k_w_per_m_k": 0.948, "along_x_y_and_z_at_300_k_w_per_m_k": [0.894, 0.972, 0.978], "by_temperature_w_per_m_k": {"100 K": 0.476, "150 K": 0.658, "200 K": 0.789, "250 K": 0.882, "300 K": 0.948, "400 K": 1.03, "500 K": 1.08, "600 K": 1.1}, "notes_on_the_results": {"cautions": ["In this cell, some interpolated modes away from Γ are imaginary, and are left out."]}}, "dielectric_response": {"method": "Perturbation theory in r²SCAN+rVV10 by our DFT code, on a shifted 2×2×2 mesh, with the ions' part from the harmonic modes at Γ. One soft mode can dominate that part in a cell.", "known_error": "These weren't themselves checked against measurements. In 356 oxide cells both constants were a median 2% above those of a method in VASP, whose static constant erred by about 25% against measured oxides. That one was 1.6 to 1.8 times too high for five of nine films with much La or Zr, and only 0.4 to 0.6 of the four highest measured constants, those of Nb₂O₅, SrTa₂O₆, LaLuO₃ and a bismuth borate.", "electronic_dielectric_constant": 4.46, "static_dielectric_constant": 24.5, "mean_born_charges_e": {"O": -2.49, "Sc": 3.95, "Ta": 5.71, "Y": 4.05, "Zr": 5.26}}, "run_times": ["r²SCAN+rVV10 relaxation, perturbation theory with a field and Allen–Feldman sums in our DFT code (102 atoms): 634 s on 16 vCPUs (AMD EPYC)."]}